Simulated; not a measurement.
{"formula": "AgRhO2", "space_group": "P6_3/mmc", "property": "spin–orbit splittings at the band edges", "method": {"name": "r²SCAN with spin–orbit coupling", "program": "dft", "known_error": "In our tests on 11 semiconductors with no atom heavier than tellurium, r²SCAN's split-off energies were typically 5% under the measured ones (in Carrier and Wei, arXiv:cond-mat/0403409), while its gaps are usually too narrow, and its spin splittings have had only one test against measurement (Sakano et al., arXiv:1205.3005)."}, "notes": ["The bands, and so the gap, were made self-consistent with spin–orbit coupling, with no atom moved.", "The crystal has an inversion, which with time reversal keeps every level twofold, so no band's spins are split.", "Coordinates of k are in the reciprocal axes of the conventional cell.", "The remaining notes are on the crystal's structure and ground state.", "r²SCAN puts Cu's and Ag's filled d levels too high, so such a compound's gap is typically 0.8 to 1.5 eV too narrow, and can close."], "structure": {"cell": {"a": 3.075, "c": 12.457}, "sites": [["Ag", "2c", "1/3", "2/3", 0.25], ["Rh", "2a", 0, 0, 0], ["O", "4f", "1/3", "2/3", 0.0811]], "relaxed_in": "r²SCAN", "starting_structure": "a calculated one from the Alexandria database"}, "values": {"r²SCAN_gap_without_the_coupling_eV": 0.89, "r²SCAN_gap_with_the_coupling_eV": 0.85, "valence_top_at": "H", "conduction_bottom_at": "near k = (0.31, 0, 0)", "valence_spin_splitting_meV": 0, "valence_spin_splitting_coefficient_α_eV_Å": 0, "conduction_spin_splitting_meV": 0, "conduction_spin_splitting_coefficient_α_eV_Å": 0}, "measured": ["Measured on AgRhO2 (R-3m): band gap 1.7 eV (powder, diffuse reflectance).", "Measured on AgRhO2 (R-3m): optical gap 1.7 eV (the onset of absorption, at an unstated temperature, by diffuse reflectance, on a powder in KBr)."], "ground_state": {"method": "r²SCAN", "program": "dft", "energy_above_hull_meV_per_atom": 0, "magnetic_order": "none"}, "notes_on_the_results": {"notes": ["Without the coupling, neither edge is a threefold level that lies clear of the other bands, so no split-off energy is given."]}, "run_times": {"this_property": ["r²SCAN+SOC single point with band energies (8 atoms, 243 k-points, with a search for the band edges over many further k-points): 8 s on 16 vCPUs (AMD EPYC)."]}}